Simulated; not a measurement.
{"formula": "Yb2Co3O8", "space_group": "C2", "property": "magnetic ordering temperature, exchange couplings and magnons", "method": {"name": "r²SCAN+U (U = 2.3 eV on Co) fit to collinear orders' energies, with a classical Monte Carlo", "program": "The DFT code and UppASD 6.0.2", "known_error": "On oxides and fluorides with a U it was mostly too low, and came within a quarter of the measured ordering temperature for 7 of 9 in our first test but only 1 of 11 in a second, where it gave 0.1 to 2 times the measured one, and it was far too high for a ferromagnetic iodide."}, "notes": ["These values belong to the calculated collinear order, which may well not be the real one, and another order would have others.", "The Curie–Weiss temperature is much rougher than an ordering temperature, and can have the wrong sign where couplings compete.", "With the same couplings, quantum spins S would have mean-field and Curie–Weiss temperatures (S + 1)/S times as large as these classical ones.", "With a U the couplings and magnons may still be too strong. Classical spins order too low, which can hide that in the temperature.", "An element's sites are numbered as they come in the structure.", "The remaining notes are on the crystal's structure and ground state.", "The crystal's structure is within 0.1 Å of space group C2/m.", "r²SCAN binds trivalent Yb too weakly, by about 0.6 eV for each Yb atom beyond its usual error, and divalent YbCl₂ by 0.4, in our tests against measurement. It also puts Yb's filled 4f levels too high, which narrows the gap of a compound of divalent Yb or closes it.", "Beside the open 4f shell of trivalent Ce, Eu or Yb, the gap in r²SCAN+U usually opens at the 4f levels, and was 4 to 8 times too narrow in our tests on five oxides.", "r²SCAN+U can choose the wrong magnetic order, or give one to a crystal that really has none.", "With a U, an order of the d orbitals can distort a crystal far more than it really does."], "caution": "Some of these results are doubtful; see the notes after them.", "values": {"curie_temperature_K": null}, "structure": {"cell": {"a": 10.569, "b": 5.756, "c": 4.919, "beta": 110.66}, "sites": [["Yb", "4c", 0.2237, 0, 0.6698], ["Co", "2a", 0, 0.2531, 0], ["Co", "2a", 0, 0.7623, 0], ["Co", "2b", 0, 0.5026, 0.5], ["O", "4c", 0.0997, 0.5083, 0.9078], ["O", "4c", 0.1046, 0.0009, 0.9487], ["O", "4c", 0.1077, 0.7251, 0.3904], ["O", "4c", 0.1107, 0.2792, 0.4011]], "relaxed_in": "r²SCAN+U (U = 2.3 eV on Co)", "starting_structure": "a guess, made by putting other elements into another crystal's structure, and relaxing or resizing it with learned potentials"}, "ground_state": {"method": "r²SCAN+U", "program": "dft", "energy_above_hull_meV_per_atom": 45, "magnetic_order": "ferromagnetic", "kind_of_order_is_decided_in_this_method": false}, "notes_on_the_results": {"notes": ["The fit is too poor for any of the figures below to be given as a value. Such a misfit comes from couplings of more than two spins, from orbitals that are filled differently in different orders, or from longer couplings than could be fitted.", "The couplings are from the energies of collinear orders, with the relaxed crystal held. 47 runs were made, in cells of up to 26 atoms, of which 13 are left out, for moments that changed their sizes or directions. The k-meshes have 60 to 135 points.", "They are fitted to E = −Σ J e·e over pairs of unit vectors, so a positive J favours parallel spins. There are 7 couplings, out to 4.9 Å, which take in those of longer bonds. Of the couplings, 6 are too small to tell from none, and taken as none. The fit has no separate term for one bond within that reach, at 4.92 Å, so its coupling is either missing or taken in by others. The fit misses the energies by 18 meV per spin, where those energies span 100 meV per spin. The spins are Yb 1.0 and Co2 1.1 μB, by the orders' net moments. Spin–orbit coupling is left out, and the functional describes the f moments of Yb badly, so what follows may be far from the truth.", "The chief couplings in meV, each with the first atom's number of such neighbours: Yb–Co2 +7.18 (1 at 3.18 Å).", "All of one atom's couplings add up to: Yb +7.18, Co2 +14.4 meV.", "In the model this order is stable against every small turn, so no spiral, canting or other order lies lower.", "In a classical Monte Carlo (UppASD) it is disordered even at a twenty-fifth of the 39 K of mean field, so no ordering temperature or magnons are given. Its couplings of over a twentieth of the strongest join the spins only into small groups. The Curie–Weiss temperature is +38 K for these classical spins.", "The remaining notes are on the crystal's structure and ground state.", "The crystal's relaxation began in space group C2/m with 13 atoms in the primitive cell, and didn't keep that symmetry.", "The magnetic order is undecided, since the lowest states are too close to rank with confidence."]}, "run_times": {"this_property": ["r²SCAN+U single point, 2 runs (13 atoms, 135 k-points, spin-polarised): 13 to 15 min each on 4 vCPUs (Intel Xeon).", "r²SCAN+U single point, 45 runs (spin-polarised): from 6.8 min (26 atoms, 60 k-points) to 61 min (26 atoms, 80 k-points) on 16 vCPUs, summing to 19 h.", "r²SCAN+U single point, with its SCF unconverged, 4 runs (26 atoms, spin-polarised): from 3.4 min (60 k-points) to 9.7 min (75 k-points) on 16 vCPUs, summing to 32 min.", "UppASD, classical Heisenberg Monte Carlo temperature scan with the model's ground state and spin waves (3 spins and 2 couplings per cell, supercells of some thousands of spins): 5 s on 16 vCPUs (AMD EPYC).", "Together these used 317 vCPU-hours."]}}